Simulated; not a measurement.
{"material": "amorphous Al₆₄Si₂₉Mg₇ oxide", "nominal_atomic_percent": {"Al": 24.52, "Mg": 2.68, "O": 61.69, "Si": 11.11}, "how_its_cells_were_made": "The learned potential PET-MAD-S 1.6 cooled 6 melts of about 98 atoms (starting temperature 3400 to 4100 K) at 75 to 90 K/ps, with its pressure corrected to DFT's, to 45% of their starting temperature, and then to 300 K in a few ps. VASP, in r²SCAN+rVV10 without spin, then relaxed each glass's atoms and volume at 0 K. Springs kept the hot anions from pairing. So fast a quench leaves more disorder than a real glass has, and the composition may really crystallise or unmix.", "cell": "Number 5 of 6. One cell's values scatter about the glass's.", "atoms_in_the_cell": {"Al": 24, "Mg": 2, "O": 60, "Si": 11}, "structure": {"method": "A learned potential's quench, last relaxed in r²SCAN+rVV10 by our DFT code.", "cubic_cell_side_angstrom": 10.27, "positions_angstrom": {"Al": [[4.03, 7.65, 7.55], [9.53, 6.62, 9.08], [6.79, 7.81, 9.35], [3.65, 0.27, 8.26], [4.02, 2.92, 5.14], [5.91, 9.72, 5.95], [8.7, 3.49, 2.93], [7.47, 4.83, 8.27], [9.56, 6.15, 6.41], [2.66, 0.03, 0.97], [4.8, 7.18, 0.57], [9.49, 3.07, 7.63], [1.89, 2.65, 9.2], [7.85, 7.86, 4.14], [6.21, 1.98, 7.34], [8.25, 6.85, 1.13], [5.73, 9.12, 2.78], [0.2, 4.63, 1.18], [1.17, 8.52, 7.76], [9.15, 9.65, 9.43], [0.05, 6.39, 3.29], [7.85, 0.41, 1.99], [2.6, 5.12, 9.26], [10.19, 1.75, 0.38]], "Mg": [[1.47, 1.06, 6.27], [7.19, 4.97, 4.91]], "O": [[2.0, 8.69, 0.98], [2.47, 9.41, 4.76], [6.04, 7.47, 3.79], [4.59, 8.46, 1.7], [6.7, 9.6, 9.6], [0.53, 9.49, 9.08], [5.02, 5.44, 5.12], [6.69, 1.3, 5.66], [1.18, 6.71, 9.42], [3.26, 6.32, 0.29], [5.19, 8.22, 6.4], [6.57, 6.97, 0.74], [7.15, 4.42, 2.81], [3.29, 7.1, 4.02], [3.18, 0.51, 2.55], [1.66, 1.4, 0.41], [5.13, 3.1, 3.83], [1.81, 4.26, 7.89], [0.01, 2.35, 9.0], [8.1, 1.69, 3.18], [6.13, 0.53, 1.52], [0.41, 9.6, 6.43], [7.5, 9.29, 2.96], [9.98, 7.4, 7.52], [9.99, 4.7, 2.99], [7.72, 6.58, 8.54], [4.94, 3.26, 6.69], [8.46, 10.16, 7.85], [0.48, 2.81, 6.37], [4.79, 5.49, 2.58], [5.26, 3.24, 1.26], [8.33, 3.38, 4.84], [3.19, 1.4, 5.1], [5.04, 7.63, 9.12], [7.72, 2.88, 7.72], [5.86, 1.89, 9.39], [0.71, 7.59, 4.32], [2.5, 1.5, 7.94], [2.94, 8.98, 8.12], [8.8, 7.15, 2.74], [3.69, 3.55, 9.44], [6.6, 5.12, 6.79], [9.21, 0.94, 5.45], [1.49, 4.13, 0.09], [6.18, 4.47, 9.4], [8.76, 8.06, 10.14], [9.19, 5.57, 0.31], [8.41, 6.46, 5.13], [2.3, 7.43, 6.5], [9.54, 3.01, 1.39], [5.17, 0.49, 7.33], [4.09, 0.24, 10.05], [1.04, 6.32, 1.75], [2.74, 4.02, 5.37], [4.01, 5.76, 7.67], [8.98, 0.47, 0.63], [5.06, 9.97, 4.24], [9.25, 4.87, 7.76], [7.82, 9.05, 5.59], [0.59, 5.33, 5.65]], "Si": [[2.15, 7.83, 4.95], [9.07, 9.86, 6.39], [5.02, 4.96, 6.71], [3.47, 0.18, 4.07], [8.01, 1.81, 4.84], [5.57, 4.03, 2.61], [1.83, 7.16, 0.61], [5.21, 3.36, 9.94], [4.74, 6.48, 3.9], [5.71, 0.41, 10.23], [1.45, 4.15, 6.3]]}}, "density": {"method": "The volume that VASP's r²SCAN+rVV10 gave after the learned potential's quench.", "known_error": "It was 4% from the measured density (root mean square) in 45 oxide glasses and dense films.", "g_per_cm3": 3.01}, "thermal_conductivity": {"method": "Calculated by the harmonic theory of Allen and Feldman, in r²SCAN+rVV10 without spin, by our plane-wave PAW DFT code. That relaxed the cell's atoms again at its volume, to 0.003 eV/Å, and found its force constants by perturbation theory, at 500 eV and Γ. They were interpolated to 4×4×4 wavevectors, with the long-ranged forces of the Born charges. A mode's diffusivity sums its couplings to the others by the heat flux, and we gave that sum's delta function a Gaussian's standard deviation of 1.6 meV, which is four spacings of the lower half of the modes. The modes have Bose–Einstein statistics, and the structure is frozen at every temperature. Anharmonicity, the long free paths of sound waves, any electrons' heat and a film's interfaces are left out.", "known_error": "It usually reads low, and it failed its check on films. For about 55 bulk oxide glasses at room temperature, it gave a median 0.8 of the measured value, and 0.65 to 1.1 for eight in ten. About a quarter of those were measured as diffusivities, which we multiplied by our own heat capacities. For 19 oxide and nitride films the median was 0.8 too, but that range was 0.5 to 1.6, and it predicted the changes between one laboratory's films no better than assuming none. In–Zn and In–Ga–Zn oxides read 0.45 to 0.75, and no oxide of Hf or Zr could be checked. Other temperatures are nearly unchecked, and the cold values can be much lower still, as Si₃N₄'s was at 100 K.", "at_300_k_w_per_m_k": 1.33, "along_x_y_and_z_at_300_k_w_per_m_k": [1.39, 1.35, 1.27], "by_temperature_w_per_m_k": {"100 K": 0.54, "150 K": 0.835, "200 K": 1.06, "250 K": 1.22, "300 K": 1.33, "400 K": 1.49, "500 K": 1.58, "600 K": 1.63}}, "dielectric_response": {"method": "Perturbation theory in r²SCAN+rVV10 by our DFT code, on a shifted 2×2×2 mesh, with the ions' part from the harmonic modes at Γ. One soft mode can dominate that part in a cell.", "known_error": "These weren't themselves checked against measurements. In 356 oxide cells both constants were a median 2% above those of a method in VASP, whose static constant erred by about 25% against measured oxides. That one was 1.6 to 1.8 times too high for five of nine films with much La or Zr, and only 0.4 to 0.6 of the four highest measured constants, those of Nb₂O₅, SrTa₂O₆, LaLuO₃ and a bismuth borate.", "electronic_dielectric_constant": 2.7, "static_dielectric_constant": 8.03, "mean_born_charges_e": {"Al": 2.81, "Mg": 2.08, "O": -1.79, "Si": 3.23}}, "run_times": ["r²SCAN+rVV10 relaxation, perturbation theory with a field and Allen–Feldman sums in our DFT code (97 atoms): 276 s on 16 vCPUs (AMD EPYC)."]}